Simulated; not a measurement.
{"defect": "interstitial O", "place": "3.2 Å into the amorphous HfO₂ from interface 2, amorphous HfO₂ over amorphous Al₂O₃", "stack": "amorphous HfO₂ on amorphous Al₂O₃", "series": ["interstitial O in a stack of amorphous HfO₂ on amorphous Al₂O₃, by its depth at interface 2, amorphous HfO₂ over amorphous Al₂O₃"], "model": "The clean cell has 250 atoms and is 11.0 × 11.0 Å in the plane. It repeats 12 Å of amorphous HfO₂ and 11 Å of amorphous Al₂O₃, with no vacuum. The periodic stack has 12 Å of amorphous HfO₂ and 11 Å of amorphous Al₂O₃, with two abrupt interfaces and no hydrogen. Both glasses were melted and quenched together, with walls to keep their cations from mixing, on the learned potential NEP89, and then annealed on the learned potential PET-MAD, while a restraint kept the layers from polarising along the normal. This one was chosen from 8 that r²SCAN relaxed, by their energies, gaps, built-in fields and odd coordinations. r²SCAN aged it by keeping whichever of 210 local disturbances lowered it, and relaxed its atoms and its period at a fixed area. It is one model of many possible local structures.", "method": "Plane-wave PAW DFT in our DFT code, with waves that fade out about a cutoff of 510 eV and end at 561, the one k-point (¼, ¼, ¼) and 0.01 eV of Gaussian smearing. The meta-GGA r²SCAN and the screened hybrid HSE06 each relaxed all the atoms, at a fixed lattice. The learned potential PET-MAD, which knows no charge, relaxed 74 starts near this site and proposed 32 forms. Rough neutral single points, and then the relaxed states' orbitals, suggested which charges could be stable with the Fermi level between about 0.0 and 5.8 eV on HSE06's scale below. No charge past ±4 was tried, nor past ±2 in a cell that differs from the clean one only by an O atom or an added H. r²SCAN relaxed the likeliest forms, and some that were built by rule, with the charge +2, +1, 0, −1 or −2. In each charge that it held, it also relaxed any new form among the lowest two that another learned potential found from those forms and 32 or more distortions. That search had two rounds, whose starts and forms are counted together, repeats included. The second had more and other distortions, and handed up to twice as many forms to r²SCAN. HSE06 relaxed the lowest of them and further starts, with the charge +2, +1, 0, −1 or −2. Each charge's lowest state was then solved again, in every functional, with a free spin and a search for lower electronic states. A charge counts only if it stays at the defect. Its periodic images are removed by this study's own solution of Komsa and Pasquarello's model, with a Gaussian charge and a fitted dipole between layers of calculated permittivity, lined up at the far atoms. As a check, HSE06 relaxed each state again in a cell of twice the area, without that search. A layer's band edges are calculated apart, in the same functional on a k-mesh, and lined up by the potential at its inner atoms. They are the bulk material's, and lack a thin layer's confinement, though a monolayer's are those of the lone sheet. A crystal's have r²SCAN's shift from spin–orbit coupling, which nothing else has, and a glass's lie in the tails of its bands. No energy has vibrations or temperature.", "known_errors": "Against 10 measured levels of dangling bonds at Si and SiC under SiO₂, HSE06 was 0.58 eV off on average (28% of the gap). That failed our check, as it did no better between like cases than predicting no change. On Si its +1/0 levels were on average 0.31 eV too low (28%), and its 0/−1 levels 0.13 eV too high (12%). On SiC those of a C adatom over a second-layer C, which may not be the measured centre, were 2.01 eV too high (62%). Against 46 measured levels of main-group defects in bulk crystals, placed in the middle of such stacks' channels, HSE06 gave a value for 43, and was 0.13 eV off on average (7% of the gap). That missed our marks, but beat predicting no change between like cases. Against 24 measured levels of transition metals placed likewise, HSE06 was 0.18 eV off on average (13% of the gap). That passed our check. Against 9 measured levels in insulators, which are less surely assigned, HSE06 gave a value for 7, and was 0.54 eV off on average (8% of the insulator's calculated gap), mostly too low. That missed our marks, but beat predicting no change between like cases. Against 36 measured valence offsets at insulators, HSE06 was 0.73 eV off on average (36% of their size), mostly too low. That missed our marks, but beat predicting no change between like cases. HSE06's isotropic hyperfine couplings were a median of 22% from 9 measured ones. That missed our marks, but beat predicting no change between like cases. This stack's HSE06 barrier for electrons from amorphous HfO₂ into amorphous Al₂O₃, as a mean over its interfaces, is 0.35 eV (126%) under the difference of their measured barriers on Si, and has the opposite sign, so which side's band edge is the higher is probably wrong here. A 4×4 k-mesh moved r²SCAN's formation energies of seven defects by up to 0.03 eV (about 1%) in a stack on Si that is 12 Å wide, and a Si vacancy's by 0.18 eV (about 5%) in one of 11 Å. The search for forms had one round unless the method says two, and it can miss a lower one, above all in a glass. After one round, a harder search put some charge over 0.1 eV lower in r²SCAN in 18 of 70 random defects, by 0.55 eV on average (19% of those formation energies) and up to 1.3. After two, a third round did so in 8 of 50 others, by 0.47 eV on average (23% of those formation energies) and up to 1.0. A state with fewer than two unpaired electrons had our DFT code's light search for lower electronic states, and its standard one lowered none of 180 such states. In 139 defects, VASP's r²SCAN levels on the same structures differed by 0.02 eV on average (0.8% of the first layer's HSE06 gap).", "notes": ["In charge +2 the atoms ended in different forms in HSE06 and r²SCAN, so part of their difference is one of structure.", "In HSE06's charge +2 the stack has rebonded well beyond the defect, and an atom over 5 Å away has moved by over 1 Å. Its energy and levels include that rearrangement.", "In HSE06's charge +2 the atoms that have moved or rebonded reach nearly or right across the cell, so that form may need its own periodic images. ", "A level within about 1 eV of an edge of amorphous HfO₂ may be that of a carrier which the glass traps by itself, beside the defect.", "In charge +2 it lies 1.6 Å into the amorphous HfO₂ from interface 2, amorphous HfO₂ over amorphous Al₂O₃.", "In charge −2 it lies 1.7 Å into the amorphous HfO₂ from interface 2, amorphous HfO₂ over amorphous Al₂O₃.", "In HSE06 the valence band of amorphous Al₂O₃ reaches into the gap of amorphous HfO₂, to 0.26 eV, so a level or a Fermi level under that lies in that band.", "In r²SCAN charge +2 has another spin than in HSE06.", "In the cell of twice the area, the stack rearranged far from the defect in charge 0, so that gives no check."], "conventions": "Edges, levels and orbitals count from each functional's own valence edge of amorphous HfO₂, where that layer comes nearest to the defect. A formation energy has the Fermi level there, and exchanges atoms with O₂ molecules. Atoms keep their numbers in the clean stack. The near atoms' places count from the defect's centre, with z across the layers. Each is at its periodic image nearest that, so a bond may cross the cell's edge. An IAO charge is an atom's charge in our DFT code's intrinsic atomic orbitals. A distortion includes any shift of whole layers against each other, which so small a cell can exaggerate.", "band_edges_eV": {"HSE06": {"amorphous HfO₂": {"valence": 0.0, "conduction": 5.55}, "amorphous Al₂O₃": {"valence": 0.26, "conduction": 5.69}}, "HISS": {"amorphous HfO₂": {"valence": 0.0, "conduction": 6.36}, "amorphous Al₂O₃": {"valence": 0.18, "conduction": 6.69}}, "TASK": {"amorphous HfO₂": {"valence": 0.0, "conduction": 5.32}, "amorphous Al₂O₃": {"valence": 0.33, "conduction": 6.45}}, "r²SCAN": {"amorphous HfO₂": {"valence": 0.0, "conduction": 4.44}, "amorphous Al₂O₃": {"valence": 0.35, "conduction": 4.72}}}, "lowest held charges as the Fermi level rises through the gap of amorphous HfO₂": {"HSE06": ["+2", "+1", "0", "−2"], "HISS": ["+2", "+1", "0", "−2"], "TASK": ["+1", "0", "−2"], "r²SCAN": ["+1", "0", "−2"]}, "charge_transition_levels": [{"charges": "+2/+1", "eV": {"HSE06": 0.6, "HISS": 0.97, "TASK": -0.27, "r²SCAN": -0.24}, "against amorphous HfO₂": {"in the gap": ["HSE06", "HISS"], "under the valence edge": ["TASK", "r²SCAN"]}, "in_HSE06": {"both_charges_can_be_the_lowest": true, "note": "The two charges differ in their bonds, so the distortion and any relaxation energy include that rebonding, which may have a barrier.", "from the edges of amorphous HfO₂, eV": {"over_valence": 0.6, "under_conduction": 4.95}, "from the edges of amorphous Al₂O₃, eV": {"over_valence": 0.34, "under_conduction": 5.09}, "at the fixed atoms of charge +2": {"vertical_level_eV": 5.21, "relaxation_energy_eV": 4.61}}}, {"charges": "+1/0", "eV": {"HSE06": 1.25, "HISS": 1.71, "TASK": 0.66, "r²SCAN": 0.5}, "against amorphous HfO₂": {"in the gap": ["HSE06", "HISS", "TASK", "r²SCAN"]}, "in_HSE06": {"both_charges_can_be_the_lowest": true, "note": "The two charges differ in their bonds, so the distortion and any relaxation energy include that rebonding, which may have a barrier.", "from the edges of amorphous HfO₂, eV": {"over_valence": 1.25, "under_conduction": 4.31}, "from the edges of amorphous Al₂O₃, eV": {"over_valence": 0.99, "under_conduction": 4.45}, "at the fixed atoms of charge +1": {"vertical_level_eV": 3.16, "relaxation_energy_eV": 1.92}, "at the fixed atoms of charge 0": {"vertical_level_eV": -0.1}}}, {"charges": "0/−1", "eV": {"HSE06": 2.37, "HISS": 2.91, "TASK": 1.16}, "against amorphous HfO₂": {"in the gap": ["HSE06", "HISS", "TASK", "r²SCAN"]}, "in_HSE06": {"both_charges_can_be_the_lowest": false, "note": "The two charges differ in their bonds, so the distortion and any relaxation energy include that rebonding, which may have a barrier.", "from the edges of amorphous HfO₂, eV": {"over_valence": 2.37, "under_conduction": 3.18}, "from the edges of amorphous Al₂O₃, eV": {"over_valence": 2.12, "under_conduction": 3.32}}}, {"charges": "0/−2", "eV": {"HSE06": 1.84, "HISS": 2.38, "TASK": 0.88, "r²SCAN": 1.0}, "against amorphous HfO₂": {"in the gap": ["HSE06", "HISS", "TASK", "r²SCAN"]}, "in_HSE06": {"both_charges_can_be_the_lowest": true, "note": "The two charges differ in their bonds, so the distortion and any relaxation energy include that rebonding, which may have a barrier.", "from the edges of amorphous HfO₂, eV": {"over_valence": 1.84, "under_conduction": 3.71}, "from the edges of amorphous Al₂O₃, eV": {"over_valence": 1.59, "under_conduction": 3.85}}}, {"charges": "−1/−2", "eV": {"HSE06": 1.31, "HISS": 1.86, "TASK": 0.61, "r²SCAN": 0.65}, "against amorphous HfO₂": {"in the gap": ["HSE06", "HISS", "TASK", "r²SCAN"]}, "in_HSE06": {"both_charges_can_be_the_lowest": false, "mass_weighted_distortion_angstrom_root_u": 18.9, "note": "The two charges differ in their bonds, so the distortion and any relaxation energy include that rebonding, which may have a barrier.", "from the edges of amorphous HfO₂, eV": {"over_valence": 1.31, "under_conduction": 4.24}, "from the edges of amorphous Al₂O₃, eV": {"over_valence": 1.06, "under_conduction": 4.38}, "at the fixed atoms of charge −1": {"vertical_level_eV": 3.65, "relaxation_energy_eV": 2.33}}}], "U = E(q+1) + E(q−1) − 2E(q), in eV, by q": {"+1": {"HSE06": 0.64, "HISS": 0.74, "TASK": 0.94, "r²SCAN": 0.74}, "0": {"HSE06": 1.13, "HISS": 1.2, "TASK": 0.5, "r²SCAN": 0.85}, "−1": {"HSE06": -1.06, "HISS": -1.06, "TASK": -0.55, "r²SCAN": -0.7}}, "charge_states": [{"charge": "+2", "formation_energy_eV": {"HSE06": -1.05, "HISS": -2.0}, "in_HSE06": {"net_spin_moment_mu_B": 0, "atoms": [{"atom": "O251", "bonds_angstrom": {"O198": 1.409, "Al144": 1.892, "Hf35": 2.182}, "bond_angles_degrees": [115.9, 121.8, 122.0], "iao_charge": -0.43}, {"atom": "Hf10", "bonds_angstrom": {"O97": 2.049, "O42": 2.077, "O111": 2.134, "O87": 2.169, "O214": 2.212, "O70": 2.226, "O219": 2.284}, "iao_charge": 1.61, "iao_charge_in_the_clean_stack": 1.63}, {"atom": "O198", "bonds_angstrom": {"O251": 1.409, "O70": 1.428}, "bond_angles_degrees": [109.3], "iao_charge": -0.01, "iao_charge_in_the_clean_stack": -0.84}, {"atom": "Hf11", "bonds_angstrom": {"O105": 2.017, "O79": 2.096, "O236": 2.105, "O49": 2.113, "O61": 2.184, "O92": 2.3}, "iao_charge": 1.69, "iao_charge_in_the_clean_stack": 1.72}, {"atom": "O113", "bonds_angstrom": {"Al121": 1.833, "Hf18": 2.066, "Al122": 2.066, "Hf34": 2.618}, "bond_angles_degrees": [87.0, 88.9, 98.5, 101.0, 126.0, 141.6], "iao_charge": -0.85, "iao_charge_in_the_clean_stack": -0.84}, {"atom": "Hf33", "bonds_angstrom": {"O77": 2.081, "O246": 2.082, "O58": 2.086, "O215": 2.105, "O97": 2.144, "O59": 2.159, "O53": 2.567}, "iao_charge": 1.56, "iao_charge_in_the_clean_stack": 1.6}, {"atom": "O70", "bonds_angstrom": {"O198": 1.428, "Hf10": 2.226, "Hf16": 2.253}, "bond_angles_degrees": [109.5, 109.9, 120.0], "iao_charge_in_the_clean_stack": -0.73}, {"atom": "Hf34", "bonds_angstrom": {"O193": 1.945, "O87": 2.042, "O230": 2.058, "O236": 2.07, "O68": 2.146, "O189": 2.342, "O113": 2.618}, "iao_charge": 1.6, "iao_charge_in_the_clean_stack": 1.59}], "new_bonds_angstrom": {"Hf3–O199": 2.35, "Hf10–O111": 2.13, "Hf32–O214": 2.57, "Hf33–O53": 2.57, "Hf34–O68": 2.15, "Hf34–O113": 2.62, "Hf35–O251": 2.18, "Hf37–O219": 2.29, "Hf38–O87": 2.28, "O70–O198": 1.43, "O71–Al121": 2.21, "O113–Al122": 2.07, "Al144–O251": 1.89, "O198–O251": 1.41}, "broken_bonds_angstrom": {"Hf10–O198": 3.02, "Hf11–O113": 3.47, "Hf33–O70": 3.51, "Hf34–O42": 3.42, "Hf34–O214": 3.64, "Hf35–O198": 3.16, "Hf38–O120": 3.21, "O68–Al143": 2.34, "Al144–O198": 2.81}, "largest_move_of_a_host_atom_angstrom": {"within 5 Å": 1.54, "beyond": 1.18}, "included_correction_for_periodic_images_eV": 0.12, "near_atoms_angstrom": {"O219": [1.11, -0.45, -0.57], "O175": [-0.43, -0.86, 1.71], "Hf3": [-0.43, -1.92, -0.04], "O198": [-0.18, 1.98, -0.71], "O70": [0.65, 1.97, 0.45], "Hf16": [-0.48, 1.12, 2.2], "O46": [-0.83, -1.49, -2.06], "O207": [-2.7, -0.98, -0.03], "Hf10": [2.66, 1.16, -0.08], "Hf38": [1.41, -0.35, -2.6], "O84": [-2.31, 1.59, 1.34], "O184": [1.22, -2.87, 0.61], "O109": [-2.57, 1.09, -1.69], "O214": [2.13, 1.54, -2.2], "O251": [0.19, 3.06, -1.54], "Hf37": [2.78, -1.99, -0.32], "O111": [3.23, -0.5, 1.12], "O86": [1.66, -2.44, -2.08], "Hf18": [-2.83, -0.89, -2.11], "O87": [3.39, -0.35, -1.45], "O59": [1.19, 1.17, 3.35], "Al144": [1.0, 2.59, -3.19], "O97": [3.1, 2.7, 1.2], "O42": [4.41, 2.05, -0.77], "O193": [-4.71, -0.21, -1.43], "O189": [2.92, -1.12, -3.87], "Hf33": [2.55, 2.85, 3.27], "O79": [3.67, -3.72, 0.19], "Hf35": [-0.31, 5.12, -1.04], "O246": [4.05, 1.43, 3.05], "O236": [4.36, -2.56, -2.03], "O58": [1.69, 4.6, 2.52], "O113": [-4.0, -2.28, -3.09], "Hf34": [4.93, -0.71, -2.74], "O92": [-4.77, -3.45, 0.35], "O230": [4.78, 1.22, -3.46], "O215": [1.21, 3.5, 4.76], "O61": [-3.89, -4.61, -1.65], "Al121": [-3.57, -4.04, -3.39], "O49": [3.37, -4.71, -2.65], "Al122": [-3.87, -1.5, -5.0], "O105": [4.69, 4.57, -1.16], "O53": [3.48, 1.92, 5.47], "Hf11": [4.97, -4.44, -1.29], "O77": [4.18, 3.96, 3.94], "O68": [5.43, -0.87, -4.82]}}, "higher_forms_without_the_electronic_search": {"HSE06": [{"eV_higher": 0.15, "net_spin_moment_mu_B": 2, "new_bonds_angstrom": {"Hf3–O199": 2.49, "Hf10–O111": 2.2, "Hf30–O251": 2.49, "Hf34–O68": 2.14, "Hf34–O113": 2.74, "Hf35–O251": 2.1, "Hf37–O219": 2.28, "Hf38–O87": 2.19, "O71–Al121": 2.12, "O113–Al122": 2.05, "Al144–O251": 1.86, "O198–O222": 1.31}, "broken_bonds_angstrom": {"Hf10–O198": 3.17, "Hf11–O113": 3.36, "Hf34–O42": 3.32, "Hf34–O214": 3.92, "Hf38–O120": 3.22, "O68–Al143": 2.32, "Al144–O198": 3.17}}], "r²SCAN": [{"eV_higher": 0.06, "net_spin_moment_mu_B": 0, "new_bonds_angstrom": {"Hf3–O199": 2.35, "Hf10–O111": 2.14, "Hf32–O214": 2.56, "Hf33–O53": 2.54, "Hf34–O68": 2.15, "Hf34–O113": 2.57, "Hf35–O251": 2.19, "Hf37–O219": 2.3, "Hf38–O87": 2.29, "O70–O198": 1.47, "O71–Al121": 2.2, "O113–Al122": 2.09, "Al144–O251": 1.89, "O198–O251": 1.43}, "broken_bonds_angstrom": {"Hf10–O198": 3.03, "Hf11–O113": 3.44, "Hf33–O70": 3.48, "Hf34–O42": 3.42, "Hf34–O214": 3.66, "Hf35–O198": 3.2, "Hf38–O120": 3.2, "O68–Al143": 2.32, "Al144–O198": 2.82}}, {"eV_higher": 0.52, "net_spin_moment_mu_B": 0, "new_bonds_angstrom": {"Hf10–O111": 2.26, "Hf32–O214": 2.5, "Hf34–O68": 2.19, "Hf34–O113": 2.61, "Hf35–O251": 2.15, "Hf37–O219": 2.48, "Hf38–O87": 2.25, "O71–Al121": 2.13, "O113–Al122": 2.05, "Al144–O251": 1.88, "O198–O251": 1.4}, "broken_bonds_angstrom": {"Hf11–O113": 3.43, "Hf34–O42": 3.36, "Hf34–O214": 3.53, "Hf38–O120": 3.18, "Al144–O198": 2.81}}, {"eV_higher": 0.84, "net_spin_moment_mu_B": 0, "new_bonds_angstrom": {"O109–O251": 1.37}, "broken_bonds_angstrom": {"Hf2–O50": 2.84}}, {"eV_higher": 1.47, "net_spin_moment_mu_B": 2, "new_bonds_angstrom": {"Hf10–O111": 2.26, "Hf11–O57": 2.37, "Hf30–O251": 2.22, "Hf34–O68": 2.18, "Hf34–O113": 2.54, "Hf35–O251": 2.1, "Hf37–O219": 2.33, "Hf38–O87": 2.18, "O62–O227": 1.5, "O71–Al121": 2.08, "O113–Al122": 2.06, "Al144–O251": 1.84}, "broken_bonds_angstrom": {"Hf11–O113": 3.64, "Hf34–O42": 3.36, "Hf34–O214": 3.81, "Hf35–O62": 2.97, "Hf38–O120": 3.7, "Al141–O200": 2.38, "Al144–O198": 2.98}}]}}, {"charge": "+1", "formation_energy_eV": {"HISS": -1.03, "r²SCAN": 0.2}, "in_HSE06": {"net_spin_moment_mu_B": 1, "atoms": [{"atom": "O251", "bonds_angstrom": {"O219": 1.285, "Hf3": 2.24, "Hf16": 2.618}, "bond_angles_degrees": [103.7, 120.7, 124.3], "iao_charge": -0.2}, {"atom": "O219", "bonds_angstrom": {"O251": 1.285, "Hf38": 2.274, "Hf10": 2.369}, "bond_angles_degrees": [109.2, 115.7, 126.5], "iao_charge": -0.18, "iao_charge_in_the_clean_stack": -0.8}, {"atom": "Hf3", "bonds_angstrom": {"O75": 2.005, "O184": 2.046, "O46": 2.1, "O175": 2.146, "O251": 2.24, "O199": 2.281, "O86": 2.321, "O207": 2.548}, "iao_charge": 1.5, "iao_charge_in_the_clean_stack": 1.5}, {"atom": "Hf38", "bonds_angstrom": {"O202": 1.916, "O214": 2.076, "O86": 2.077, "O189": 2.127, "O120": 2.258, "O219": 2.274}, "iao_charge": 1.62, "iao_charge_in_the_clean_stack": 1.6}, {"atom": "O46", "bonds_angstrom": {"Hf18": 2.018, "Hf3": 2.1, "Hf25": 2.126}, "bond_angles_degrees": [95.1, 115.5, 146.5], "iao_charge": -0.75, "iao_charge_in_the_clean_stack": -0.78}, {"atom": "O86", "bonds_angstrom": {"Hf38": 2.077, "Hf25": 2.2, "Hf3": 2.321, "Hf37": 2.33}, "bond_angles_degrees": [87.2, 90.0, 97.7, 117.2, 121.7, 140.1], "iao_charge": -0.8, "iao_charge_in_the_clean_stack": -0.82}, {"atom": "Al161", "bonds_angstrom": {"O236": 1.779, "O173": 1.797, "O49": 1.815, "O101": 1.822, "O189": 1.918}, "iao_charge": 1.22, "iao_charge_in_the_clean_stack": 1.19}, {"atom": "Al144", "bonds_angstrom": {"O214": 1.784, "O225": 1.79, "O198": 1.794, "O108": 1.837}, "bond_angles_degrees": [93.8, 93.9, 98.8, 101.4, 119.6, 139.1], "iao_charge": 1.29, "iao_charge_in_the_clean_stack": 1.28}], "new_bonds_angstrom": {"Hf3–O86": 2.32, "Hf3–O199": 2.28, "Hf3–O251": 2.24, "Hf16–O251": 2.62, "O219–O251": 1.29}, "broken_bonds_angstrom": {"Hf3–O219": 3.1, "Hf38–O46": 3.22, "O86–Al161": 2.96, "Al144–O202": 2.54}, "largest_move_of_a_host_atom_angstrom": {"within 5 Å": 0.85, "beyond": 0.35}, "hirshfeld_spins": {"O251": 0.45}, "hyperfine_couplings_MHz": [{"atom": "O219", "isotope": "O-17", "isotropic": -52.4, "principal_values": [-223.1, 30.8, 35.0]}, {"atom": "O251", "isotope": "O-17", "isotropic": -49.0, "principal_values": [-221.0, 34.9, 39.2]}, {"atom": "O175", "isotope": "O-17", "isotropic": -8.6, "principal_values": [-20.6, -2.7, -2.6]}, {"atom": "O87", "isotope": "O-17", "isotropic": -6.6, "principal_values": [-14.4, -2.8, -2.7]}], "localised_orbitals": [{"eV": 2.58, "spin": "down", "filling": 0.0, "share_on_the_near_atoms": 0.96, "largest_shares": {"O251": 0.41, "O219": 0.41}}], "included_correction_for_periodic_images_eV": 0.04, "near_atoms_angstrom": {"O251": [-0.41, 0.11, -0.3], "O219": [0.35, 0.61, -1.21], "O175": [-0.47, -1.09, 1.73], "Hf3": [-0.69, -2.11, -0.14], "Hf16": [-0.48, 0.92, 2.19], "O70": [1.02, 1.87, 1.24], "O86": [0.95, -1.96, -1.78], "O87": [2.72, 0.03, -0.72], "Hf10": [2.1, 1.99, -0.42], "O84": [-2.31, 1.48, 1.29], "O207": [-3.0, -1.04, -0.02], "O184": [1.02, -2.97, 0.57], "O46": [-1.59, -1.97, -2.04], "Hf37": [2.6, -1.98, -0.13], "Hf38": [0.99, -0.39, -3.14], "O109": [-2.8, 0.93, -1.73], "O198": [0.82, 3.14, -1.58], "O111": [3.03, -1.31, 1.63], "O75": [-1.93, -3.14, 1.05], "O214": [2.14, 1.32, -2.91], "O202": [-0.31, 0.88, -3.75], "Hf18": [-3.4, -1.08, -2.07], "O199": [-0.88, -4.18, -1.07], "Hf25": [-0.27, -3.35, -2.97], "Al144": [1.26, 2.82, -3.29], "O120": [-0.21, -1.84, -4.39], "O236": [3.99, -2.03, -1.82], "O189": [2.91, -0.98, -3.83], "Al161": [3.35, -2.77, -3.31], "O101": [1.78, -3.44, -3.96], "O225": [0.24, 3.5, -4.6], "O108": [2.67, 3.99, -3.29], "O49": [3.63, -4.45, -2.69], "O173": [4.14, -2.97, -4.91]}}, "change of HSE06's formation energy in a cell of twice the area, eV": 0.1, "higher_forms_without_the_electronic_search": {"r²SCAN": [{"eV_higher": 0.3, "net_spin_moment_mu_B": 1, "new_bonds_angstrom": {"Hf7–O42": 2.43, "Hf10–O111": 2.16, "Hf21–O102": 2.36, "Hf30–O251": 2.35, "Hf32–O214": 2.21, "Hf34–O68": 2.18, "Hf34–O113": 2.36, "Hf35–O251": 2.06, "Hf37–O219": 2.45, "Hf38–O87": 2.11, "O71–Al121": 1.99, "O108–Al147": 1.97, "O113–Al122": 2.05, "O120–Al170": 1.78, "Al144–O177": 1.78, "Al144–O251": 1.76, "O198–O222": 1.34}, "broken_bonds_angstrom": {"Hf10–O198": 3.46, "Hf11–O113": 3.34, "Hf20–O194": 2.96, "Hf32–O203": 2.87, "Hf34–O42": 3.5, "Hf34–O214": 3.79, "Hf38–O46": 3.29, "Hf38–O120": 3.79, "O101–Al145": 2.42, "O108–Al144": 3.97, "Al141–O200": 2.56, "Al144–O198": 4.01, "Al144–O214": 3.42, "Al147–O183": 2.98, "Al170–O177": 2.53}}, {"eV_higher": 0.41, "net_spin_moment_mu_B": 1, "new_bonds_angstrom": {"Hf3–O199": 2.46, "Hf10–O111": 2.19, "Hf21–O102": 2.54, "Hf30–O251": 2.35, "Hf34–O68": 2.16, "Hf34–O113": 2.55, "Hf35–O251": 2.01, "Hf37–O219": 2.28, "Hf38–O87": 2.21, "O71–Al121": 2.08, "O113–Al122": 2.02, "Al144–O251": 1.8, "O198–O222": 1.34}, "broken_bonds_angstrom": {"Hf10–O198": 3.26, "Hf11–O113": 3.4, "Hf34–O42": 3.36, "Hf34–O214": 3.88, "Hf38–O120": 3.12, "Al141–O200": 2.36, "Al144–O198": 3.04}}, {"eV_higher": 0.46, "net_spin_moment_mu_B": 1, "new_bonds_angstrom": {"Hf3–O199": 2.62, "Hf10–O111": 2.21, "Hf32–O214": 2.5, "Hf34–O68": 2.18, "Hf34–O113": 2.61, "Hf35–O251": 2.18, "Hf37–O219": 2.46, "Hf38–O87": 2.25, "O71–Al121": 2.14, "O113–Al122": 2.05, "Al144–O251": 1.91, "O198–O251": 1.37}, "broken_bonds_angstrom": {"Hf11–O113": 3.45, "Hf34–O42": 3.35, "Hf34–O214": 3.54, "Hf38–O120": 3.21, "O68–Al143": 2.3, "Al144–O198": 2.81}}, {"eV_higher": 0.54, "net_spin_moment_mu_B": 1, "new_bonds_angstrom": {"Hf3–O199": 2.48, "Hf10–O111": 2.17, "Hf32–O214": 2.5, "Hf34–O68": 2.17, "Hf34–O113": 2.56, "Hf35–O251": 1.9, "Hf37–O219": 2.37, "Hf38–O87": 2.24, "O71–Al121": 2.11, "O113–Al122": 2.04, "Al144–O251": 1.76, "O198–O222": 1.35}, "broken_bonds_angstrom": {"Hf10–O198": 4.26, "Hf11–O113": 3.43, "Hf34–O42": 3.37, "Hf34–O214": 3.67, "Hf38–O120": 3.27, "Al144–O198": 3.88}}, {"eV_higher": 0.58, "net_spin_moment_mu_B": 1, "new_bonds_angstrom": {"O109–O251": 1.35}}]}}, {"charge": "0", "formation_energy_eV": {"HSE06": 0.8, "HISS": 0.68, "r²SCAN": 0.7}, "in_HSE06": {"net_spin_moment_mu_B": 0, "atoms": [{"atom": "O251", "bonds_angstrom": {"O219": 1.418, "Hf3": 2.126, "Hf16": 2.304}, "bond_angles_degrees": [110.7, 120.3, 126.5], "iao_charge": -0.42}, {"atom": "Hf3", "bonds_angstrom": {"O75": 2.036, "O184": 2.049, "O46": 2.099, "O251": 2.126, "O175": 2.158, "O199": 2.376, "O86": 2.38, "O207": 2.516}, "iao_charge": 1.51, "iao_charge_in_the_clean_stack": 1.5}, {"atom": "O219", "bonds_angstrom": {"O251": 1.418, "Hf38": 2.124, "Hf10": 2.263}, "bond_angles_degrees": [98.2, 103.7, 114.1], "iao_charge": -0.41, "iao_charge_in_the_clean_stack": -0.8}, {"atom": "Hf38", "bonds_angstrom": {"O202": 1.882, "O214": 2.016, "O86": 2.094, "O219": 2.124, "O189": 2.198, "O87": 2.399}, "iao_charge": 1.57, "iao_charge_in_the_clean_stack": 1.6}, {"atom": "O46", "bonds_angstrom": {"Hf18": 2.003, "Hf3": 2.099, "Hf25": 2.112}, "bond_angles_degrees": [99.2, 115.0, 141.0], "iao_charge": -0.74, "iao_charge_in_the_clean_stack": -0.78}, {"atom": "O120", "bonds_angstrom": {"Al136": 1.716, "Hf25": 1.938}, "bond_angles_degrees": [128.8], "iao_charge": -0.8, "iao_charge_in_the_clean_stack": -0.83}, {"atom": "O86", "bonds_angstrom": {"Hf38": 2.094, "Hf25": 2.215, "Hf37": 2.291, "Hf3": 2.38}, "bond_angles_degrees": [88.0, 88.4, 106.4, 106.5, 112.6, 145.6], "iao_charge": -0.82, "iao_charge_in_the_clean_stack": -0.82}, {"atom": "Al161", "bonds_angstrom": {"O236": 1.796, "O49": 1.805, "O173": 1.813, "O101": 1.838, "O189": 1.886}, "iao_charge": 1.22, "iao_charge_in_the_clean_stack": 1.19}], "new_bonds_angstrom": {"Hf3–O86": 2.38, "Hf3–O199": 2.38, "Hf3–O251": 2.13, "Hf16–O251": 2.3, "Hf38–O87": 2.4, "O219–O251": 1.42}, "broken_bonds_angstrom": {"Hf3–O219": 3.18, "Hf38–O46": 3.24, "Hf38–O120": 3.2, "O86–Al161": 2.81, "Al144–O202": 2.96}, "largest_move_of_a_host_atom_angstrom": {"within 5 Å": 1.06, "beyond": 0.49}, "localised_orbitals": [{"eV": 0.08, "spin": "both", "filling": 1.0, "share_on_the_near_atoms": 0.85, "largest_shares": {"O219": 0.33, "O251": 0.33, "O175": 0.1}}], "included_correction_for_periodic_images_eV": -0.02, "near_atoms_angstrom": {"O251": [0.0, 0.0, 0.0], "O219": [0.26, 0.85, -1.1], "Hf3": [-0.64, -2.02, -0.09], "O175": [-0.52, -1.13, 1.87], "Hf16": [-0.41, 0.89, 2.08], "O70": [1.05, 2.02, 1.27], "O87": [2.65, 0.03, -0.93], "O86": [1.01, -1.99, -1.8], "Hf10": [2.09, 2.02, -0.45], "Hf38": [1.12, -0.14, -2.78], "O84": [-2.24, 1.54, 1.28], "O207": [-2.94, -1.01, 0.04], "O46": [-1.51, -1.87, -1.99], "O184": [1.06, -2.93, 0.61], "Hf37": [2.6, -1.95, -0.15], "O109": [-2.79, 0.93, -1.71], "O111": [3.09, -1.11, 1.52], "O75": [-1.91, -3.12, 1.07], "O202": [-0.23, 0.6, -3.86], "O214": [2.21, 1.55, -2.92], "Hf18": [-3.35, -1.07, -2.03], "O199": [-0.98, -4.17, -1.06], "Hf25": [-0.32, -3.27, -3.03], "O189": [2.94, -0.89, -3.75], "O236": [4.06, -2.02, -1.8], "O120": [-0.63, -2.13, -4.56], "Al161": [3.29, -2.68, -3.28], "O101": [1.75, -3.35, -4.01], "O49": [3.56, -4.35, -2.64], "Al136": [-0.38, -2.48, -6.23], "O173": [4.13, -2.92, -4.87]}}, "higher_forms_without_the_electronic_search": {"HSE06": [{"eV_higher": 0.09, "net_spin_moment_mu_B": 0, "new_bonds_angstrom": {"Hf7–O42": 2.41, "Hf10–O111": 2.15, "Hf21–O102": 2.33, "Hf30–O251": 2.28, "Hf32–O214": 2.23, "Hf34–O68": 2.17, "Hf34–O113": 2.35, "Hf35–O251": 2.1, "Hf37–O219": 2.43, "Hf38–O87": 2.12, "O71–Al121": 1.98, "O108–Al147": 1.92, "O113–Al122": 2.03, "O120–Al170": 1.78, "Al144–O177": 1.78, "Al144–O251": 1.75, "Al145–O198": 2.12, "O198–O222": 1.46}, "broken_bonds_angstrom": {"Hf10–O198": 3.7, "Hf11–O113": 3.41, "Hf20–O194": 3.01, "Hf32–O203": 2.97, "Hf34–O42": 3.52, "Hf34–O214": 3.76, "Hf38–O46": 3.24, "Hf38–O120": 3.81, "O101–Al145": 2.82, "O108–Al144": 3.97, "Al141–O200": 2.83, "Al144–O198": 3.82, "Al144–O214": 3.4, "Al147–O183": 3.09, "Al170–O177": 2.46}}], "r²SCAN": [{"eV_higher": 0.11, "net_spin_moment_mu_B": 0, "new_bonds_angstrom": {"Hf7–O42": 2.37, "Hf10–O111": 2.16, "Hf21–O102": 2.33, "Hf30–O251": 2.29, "Hf32–O214": 2.23, "Hf34–O68": 2.18, "Hf34–O113": 2.34, "Hf35–O251": 2.1, "Hf37–O219": 2.45, "Hf38–O87": 2.12, "O71–Al121": 1.98, "O108–Al147": 1.92, "O113–Al122": 2.04, "O120–Al170": 1.78, "Al144–O177": 1.78, "Al144–O251": 1.75, "Al145–O198": 2.11, "O198–O222": 1.5}, "broken_bonds_angstrom": {"Hf10–O198": 3.68, "Hf11–O113": 3.39, "Hf20–O194": 3.02, "Hf32–O203": 2.98, "Hf34–O42": 3.52, "Hf34–O214": 3.77, "Hf38–O46": 3.23, "Hf38–O120": 3.82, "O101–Al145": 2.84, "O108–Al144": 3.96, "Al141–O200": 2.83, "Al144–O198": 3.8, "Al144–O214": 3.39, "Al147–O183": 3.09, "Al170–O177": 2.46}}, {"eV_higher": 0.22, "net_spin_moment_mu_B": 0, "new_bonds_angstrom": {"Hf3–O199": 2.25, "Hf10–O251": 2.13, "Hf16–O251": 2.29, "O219–O251": 1.44}, "broken_bonds_angstrom": {"Hf10–O219": 2.99}}, {"eV_higher": 0.26, "net_spin_moment_mu_B": 0, "new_bonds_angstrom": {"Hf7–O251": 2.25, "Hf30–O61": 2.45, "Hf30–O251": 2.1, "O109–Al170": 1.96, "O109–O251": 1.44}, "broken_bonds_angstrom": {"Hf7–O109": 3.2, "Hf30–O109": 3.12, "Hf38–O46": 3.02}}, {"eV_higher": 0.36, "net_spin_moment_mu_B": 0, "new_bonds_angstrom": {"Hf10–O111": 2.41, "Hf32–O214": 2.5, "Hf34–O68": 2.22, "Hf34–O113": 2.7, "Hf35–O251": 2.12, "Hf37–O219": 2.52, "Hf38–O87": 2.26, "O71–Al121": 2.17, "O113–Al122": 2.03, "Al144–O251": 1.83, "O198–O251": 1.48}, "broken_bonds_angstrom": {"Hf11–O113": 3.46, "Hf20–O194": 2.97, "Hf34–O42": 3.32, "Hf34–O214": 3.45, "Hf38–O120": 3.16, "Al144–O198": 2.72}}, {"eV_higher": 0.49, "net_spin_moment_mu_B": 0, "new_bonds_angstrom": {"Hf10–O251": 2.22, "Hf35–O251": 2.24, "O198–O251": 1.48}}, {"eV_higher": 0.53, "net_spin_moment_mu_B": 0, "new_bonds_angstrom": {"Hf3–O199": 2.38, "Hf10–O111": 2.2, "Hf21–O102": 2.49, "Hf30–O251": 2.26, "Hf34–O68": 2.17, "Hf34–O113": 2.56, "Hf35–O251": 2.05, "Hf37–O219": 2.28, "Hf38–O87": 2.22, "O71–Al121": 2.09, "O113–Al122": 2.0, "Al144–O251": 1.8, "O198–O222": 1.48}, "broken_bonds_angstrom": {"Hf10–O198": 3.17, "Hf11–O113": 3.44, "Hf34–O42": 3.35, "Hf34–O214": 3.88, "Hf38–O120": 3.09, "Al141–O200": 2.55, "Al144–O198": 3.05}}, {"eV_higher": 0.61, "net_spin_moment_mu_B": 0, "new_bonds_angstrom": {"Hf30–O251": 2.11, "O109–O251": 1.49}}]}}, {"charge": "−1", "formation_energy_eV": {"HSE06": 3.18, "HISS": 3.59, "r²SCAN": 2.05}, "in_HSE06": {"net_spin_moment_mu_B": 1, "atoms": [{"atom": "O251", "bonds_angstrom": {"Hf3": 2.118, "Hf16": 2.123}, "bond_angles_degrees": [100.1], "iao_charge": -0.47}, {"atom": "Hf36", "bonds_angstrom": {"O175": 2.08, "O89": 2.086, "O47": 2.111, "O237": 2.122, "O51": 2.123, "O75": 2.378, "O184": 2.418}, "iao_charge": 1.61, "iao_charge_in_the_clean_stack": 1.61}, {"atom": "O52", "bonds_angstrom": {"Hf9": 1.887, "Hf5": 1.928}, "bond_angles_degrees": [139.2], "iao_charge": -0.7, "iao_charge_in_the_clean_stack": -0.74}], "new_bonds_angstrom": {"Hf3–O251": 2.12, "Hf8–O90": 2.3, "Hf16–O251": 2.12, "Hf36–O184": 2.42, "Hf37–O219": 2.34}, "broken_bonds_angstrom": {"Hf36–O52": 2.97}, "largest_move_of_a_host_atom_angstrom": {"within 5 Å": 0.38, "beyond": 0.47}, "hirshfeld_spins": {"O251": 0.75}, "hyperfine_couplings_MHz": [{"atom": "O251", "isotope": "O-17", "isotropic": -47.2, "principal_values": [-303.2, 80.7, 81.0]}, {"atom": "O84", "isotope": "O-17", "isotropic": -40.5, "principal_values": [-77.9, -22.0, -21.8]}, {"atom": "O219", "isotope": "O-17", "isotropic": -41.4, "principal_values": [-72.6, -25.9, -25.6]}, {"atom": "O70", "isotope": "O-17", "isotropic": -4.6, "principal_values": [-10.4, -1.8, -1.7]}], "localised_orbitals": [{"eV": 3.38, "spin": "down", "filling": 0.0, "share_on_the_near_atoms": 0.93, "largest_shares": {"O251": 0.66}}], "included_correction_for_periodic_images_eV": 0.02, "near_atoms_angstrom": {"O251": [-0.89, 0.81, 0.15], "O219": [0.87, -0.31, -0.8], "Hf3": [-0.8, -1.3, 0.1], "O175": [-0.62, -0.87, 2.1], "O70": [1.13, 1.79, 1.32], "Hf16": [-0.55, 1.15, 2.22], "Hf10": [2.15, 1.72, -0.4], "O184": [0.67, -2.61, 0.7], "O46": [-1.2, -1.71, -1.94], "Hf38": [0.91, -0.56, -2.85], "Hf37": [2.41, -1.9, -0.02], "O207": [-2.95, -0.92, 0.0], "O87": [3.28, -0.06], "O84": [-2.57, 1.5, 1.5], "O109": [-2.78, 1.0, -1.76], "O86": [1.47, -2.48, -2.01], "O75": [-1.94, -2.94, 0.95], "O111": [2.88, -1.5, 1.87], "Hf36": [-0.47, -2.82, 2.82], "O52": [-3.0, -1.29, 3.1], "O47": [0.78, -1.83, 4.19], "Hf5": [-3.88, -2.06, 1.56], "O89": [1.28, -3.95, 2.89], "Hf9": [-3.37, -0.05, 4.47], "O237": [-1.61, -2.98, 4.6], "O51": [-1.08, -4.86, 2.92]}}, "change of HSE06's formation energy in a cell of twice the area, eV": 0.02, "higher_forms_without_the_electronic_search": {"HSE06": [{"eV_higher": 0.09, "net_spin_moment_mu_B": 1, "new_bonds_angstrom": {"Hf7–O251": 2.19, "Hf8–O90": 2.32, "Hf9–O84": 2.54, "Hf16–O251": 2.17, "Hf21–O251": 2.31}, "broken_bonds_angstrom": {"Hf7–O114": 2.92}}], "r²SCAN": [{"eV_higher": 0.05, "net_spin_moment_mu_B": 1, "new_bonds_angstrom": {"Hf7–O251": 2.18, "Hf8–O90": 2.34, "Hf9–O84": 2.52, "Hf16–O251": 2.16, "Hf21–O251": 2.32}, "broken_bonds_angstrom": {"Hf7–O114": 2.91}}, {"eV_higher": 0.15, "net_spin_moment_mu_B": 1, "new_bonds_angstrom": {"Hf3–O251": 2.19, "Hf8–O90": 2.36, "Hf18–O251": 2.2, "Hf36–O184": 2.57, "Hf37–O219": 2.37, "Hf38–O251": 2.14}, "broken_bonds_angstrom": {"Hf38–O46": 3.48}}, {"eV_higher": 0.21, "net_spin_moment_mu_B": 1, "new_bonds_angstrom": {"Hf3–O251": 2.3, "Hf7–O251": 2.29, "Hf8–O90": 2.36, "Hf16–O251": 2.15, "Hf36–O184": 2.61}, "broken_bonds_angstrom": {"Hf7–O114": 3.03, "Hf28–O184": 3.09}}, {"eV_higher": 0.58, "net_spin_moment_mu_B": 1, "new_bonds_angstrom": {"Hf8–O90": 2.36, "Hf16–O251": 2.25, "Hf35–O251": 2.17}}]}}, {"charge": "−2", "formation_energy_eV": {"HSE06": 4.49, "HISS": 5.45, "r²SCAN": 2.7}, "in_HSE06": {"net_spin_moment_mu_B": 0, "atoms": [{"atom": "O251", "bonds_angstrom": {"Al144": 1.93, "Hf10": 2.0, "Hf35": 2.128}, "bond_angles_degrees": [98.8, 105.7, 133.0], "iao_charge": -0.79}, {"atom": "Hf10", "bonds_angstrom": {"O251": 2.0, "O70": 2.028, "O97": 2.099, "O87": 2.102, "O42": 2.189, "O214": 2.306, "O219": 2.508}, "iao_charge": 1.56, "iao_charge_in_the_clean_stack": 1.63}, {"atom": "O198", "bonds_angstrom": {"Al144": 1.835, "Hf30": 2.037, "Hf35": 2.134}, "bond_angles_degrees": [101.7, 124.5, 128.3], "iao_charge": -0.84, "iao_charge_in_the_clean_stack": -0.84}, {"atom": "Hf35", "bonds_angstrom": {"O222": 1.937, "O199": 2.062, "O229": 2.107, "O251": 2.128, "O198": 2.134, "O91": 2.252}, "iao_charge": 1.58, "iao_charge_in_the_clean_stack": 1.58}, {"atom": "O62", "bonds_angstrom": {"Al167": 1.753, "Al121": 1.887, "Hf30": 2.115}, "bond_angles_degrees": [107.1, 124.0, 128.2], "iao_charge": -0.88, "iao_charge_in_the_clean_stack": -0.82}, {"atom": "O108", "bonds_angstrom": {"Al145": 1.779, "Al147": 1.894, "Hf32": 1.968}, "bond_angles_degrees": [96.3, 107.2, 136.4], "iao_charge": -0.82, "iao_charge_in_the_clean_stack": -0.82}, {"atom": "Al144", "bonds_angstrom": {"O198": 1.835, "O225": 1.88, "O202": 1.887, "O214": 1.906, "O251": 1.93}, "iao_charge": 1.26, "iao_charge_in_the_clean_stack": 1.28}, {"atom": "Al147", "bonds_angstrom": {"O235": 1.724, "O212": 1.778, "O203": 1.8, "O108": 1.894, "O200": 1.895}, "iao_charge": 1.3, "iao_charge_in_the_clean_stack": 1.31}], "new_bonds_angstrom": {"Hf8–O90": 2.39, "Hf10–O251": 2.0, "Hf30–O198": 2.04, "Hf35–O251": 2.13, "Hf36–O184": 2.52, "O62–Al121": 1.89, "O108–Al147": 1.89, "Al144–O251": 1.93}, "broken_bonds_angstrom": {"Hf10–O198": 3.75, "Hf35–O62": 3.31, "O108–Al144": 3.09, "Al147–O183": 2.95}, "largest_move_of_a_host_atom_angstrom": {"within 5 Å": 1.81}, "included_correction_for_periodic_images_eV": 0.14, "near_atoms_angstrom": {"O219": [0.39, 0.07, -0.86], "Hf3": [-0.67, -1.46, -0.03], "O175": [-0.55, -0.78, 1.88], "O70": [1.02, 1.91, 1.26], "Hf16": [-0.48, 1.17, 2.3], "O184": [0.81, -2.62, 0.67], "Hf10": [2.13, 1.82], "O207": [-2.82, -0.95, -0.02], "O46": [-1.31, -1.81, -1.97], "Hf38": [0.89, -0.42, -2.82], "O87": [2.97, -0.1, -0.61], "O84": [-2.29, 1.56, 1.29], "O86": [1.42, -2.26, -1.89], "Hf37": [2.6, -2.03, -0.05], "O109": [-2.86, 0.91, -1.8], "O214": [1.89, 1.33, -2.68], "O202": [-0.4, 0.93, -3.58], "O111": [3.03, -1.44, 1.79], "O198": [-1.01, 3.12, -2.0], "O251": [1.31, 3.33, -1.46], "Al144": [0.42, 2.51, -2.97], "O97": [3.28, 2.85, 0.98], "O199": [-1.18, -4.44, -1.21], "O42": [4.2, 2.01, -1.12], "Hf30": [-3.0, 2.91, -2.42], "O229": [-1.69, 4.55, 0.47], "Hf35": [-0.16, 4.78, -0.97], "O222": [1.3, -5.4, -0.01], "O225": [0.1, 3.48, -4.55], "Hf32": [4.45, 3.21, -2.72], "O91": [0.41, -5.46, -3.01], "O108": [2.98, 4.12, -3.65], "O62": [-2.43, 4.7, -3.38], "Al121": [-3.33, -4.65, -3.16], "Al167": [-0.96, 5.04, -4.28], "Al145": [2.19, -5.29, -3.56], "O235": [2.43, 3.06, -6.23], "O203": [4.82, 3.12, -5.1], "Al147": [3.45, 4.23, -5.48], "O212": [2.42, -5.33, -5.39], "O200": [4.83, 5.37, -6.11]}}, "change of HSE06's formation energy in a cell of twice the area, eV": 0.05, "higher_forms_without_the_electronic_search": {"HSE06": [{"eV_higher": 0.06, "net_spin_moment_mu_B": 0, "new_bonds_angstrom": {"Hf8–O90": 2.4, "Hf10–O251": 2.05, "Hf30–O198": 2.01, "Hf35–O251": 2.25, "O62–Al121": 1.88, "O108–Al147": 1.9, "Al144–O251": 1.82}, "broken_bonds_angstrom": {"Hf10–O198": 3.91, "Hf35–O62": 3.4, "O108–Al144": 3.15, "Al144–O214": 2.68, "Al147–O183": 2.95}}], "r²SCAN": [{"eV_higher": 0.05, "net_spin_moment_mu_B": 0, "new_bonds_angstrom": {"Hf8–O90": 2.43, "Hf10–O251": 2.05, "Hf30–O198": 2.02, "Hf35–O251": 2.26, "O62–Al121": 1.88, "O108–Al147": 1.91, "Al144–O251": 1.83}, "broken_bonds_angstrom": {"Hf10–O198": 3.9, "Hf35–O62": 3.4, "O108–Al144": 3.13, "Al144–O214": 2.68, "Al147–O183": 2.95}}, {"eV_higher": 0.09, "net_spin_moment_mu_B": 0, "new_bonds_angstrom": {"Hf3–O251": 2.08, "Hf7–O251": 2.12, "Hf8–O90": 2.33, "Hf16–O251": 2.07, "Hf37–O219": 2.44}, "broken_bonds_angstrom": {"Hf7–O114": 3.22, "Hf28–O184": 2.94}}, {"eV_higher": 0.24, "net_spin_moment_mu_B": 0, "new_bonds_angstrom": {"Hf3–O86": 2.31, "Hf8–O90": 2.21, "Hf10–O251": 2.05, "Hf21–O198": 2.28, "Hf30–O198": 2.05, "Hf32–O102": 2.6, "Hf35–O251": 2.12, "Hf36–O184": 2.28, "Hf38–O87": 2.82, "O108–Al147": 1.94, "Al144–O251": 1.78}, "broken_bonds_angstrom": {"Hf10–O198": 4.28, "Hf28–O90": 3.03, "Hf36–O52": 2.91, "Hf38–O46": 3.07, "O86–Al161": 2.84, "O108–Al144": 2.97, "Al144–O198": 3.99, "Al147–O183": 3.06}}, {"eV_higher": 0.33, "net_spin_moment_mu_B": 0, "new_bonds_angstrom": {"Hf7–O251": 2.1, "Hf8–O90": 2.3, "Hf9–O84": 2.18, "Hf16–O251": 2.14, "Hf21–O251": 2.21}, "broken_bonds_angstrom": {"Hf2–O50": 2.83, "Hf8–O82": 2.88}}, {"eV_higher": 0.49, "net_spin_moment_mu_B": 0, "new_bonds_angstrom": {"Hf8–O90": 2.33, "Hf18–O251": 2.19, "Hf37–O219": 2.5, "Hf38–O251": 2.0, "Al170–O251": 1.8}, "broken_bonds_angstrom": {"Hf38–O46": 3.2}}]}}], "to_add_to_HSE06's_formation_energies_eV": {"with O from amorphous HfO₂ that is in equilibrium with the element Hf": 5.2}, "agreement_of_the_functionals": {"formation_energies_of_one_sign": "3 of 5"}, "run_times": ["r²SCAN relaxation in our DFT code, 22 runs (250 to 251 atoms): 68 to 1,366 s each on 16 vCPUs (AMD EPYC, Intel Xeon, Intel Xeon 6975P-C).", "search of the defect's forms with the learned potential PET-MAD, 2 runs (251 atoms): 260 to 346 s each on 16 vCPUs (AMD EPYC, Intel Xeon).", "r²SCAN single point with a search for lower states in our DFT code (250 atoms): 233 s on 16 vCPUs (AMD EPYC).", "r²SCAN rough single points on the proposed forms in our DFT code, 8 runs (251 atoms): 123 to 297 s each on 16 vCPUs (AMD EPYC, AMD EPYC 9755).", "relaxations with a learned potential, and not DFT, 10 runs (251 atoms): 10 to 28 s each on one shared H100.", "r²SCAN relaxation in our DFT code, 32 runs (250 to 251 atoms): 12 to 32 s each on one H100.", "r²SCAN single point with a search for lower states in our DFT code, 7 runs (251 atoms): 15 to 39 s each on one H100.", "HSE06 relaxation in our DFT code (250 atoms): 497 s on 16 vCPUs (AMD EPYC).", "HSE06 single point with a search for lower states in our DFT code (250 atoms): 50 s on one H200.", "HSE06 relaxation in our DFT code, 14 runs (251 to 501 atoms): 21 to 115 s each on one H100.", "HSE06 single point with a search for lower states in our DFT code, 9 runs (251 atoms): 45 to 190 s each on one H100.", "HISS single point with a search for lower states in our DFT code, 5 runs (251 atoms): 63 to 67 s each on one H100.", "HISS single point with a search for lower states in our DFT code (250 atoms): 88 s on one H200.", "TASK single point with a search for lower states in our DFT code, 5 runs (251 atoms): 15 to 26 s each on one H100.", "TASK single point with a search for lower states in our DFT code (250 atoms): 205 s on 16 vCPUs (AMD EPYC).", "HSE06 relaxation in our DFT code (500 atoms): 27 s on one H200."]}